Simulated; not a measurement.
{"formula": "Rb2ScPu3O12", "space_group": "C2/m", "property": "orbital make-up of the electronic states", "method": {"name": "r²SCAN+U (U = 1 eV on Pu), with Löwdin's projections of the states", "program": "dft", "known_error": "We haven't tested it with a U on an f shell, and without a U another choice of orbitals often changes a share by 10 to 60% of itself, and typically moves a centre by 0.1 eV, or by 0.3 for an early metal's d and 0.7 for a metal's p."}, "notes": ["The DFT code projects the states on free atoms' orbitals, made orthogonal by Löwdin's method, and our own script averages over energy, so counts and shares are approximate.", "A shell's centre is the mean energy of the middle 80% of its filled states, over all its element's atoms, and its marks are the means around their 10% and 90% points. Its count includes its share of the bonds, so a formally empty shell has one too.", "What a shell has below the lowest energy that is counted, as in the 2s bands of N, O and F, is left out, so its count can be short.", "Energies are from the valence-band top, and states are counted down to −12 eV, or −17 for Rb 4p. A shell may have gaps between its marks, so its centre is a mean and needn't be a level. Weight in a distant band can pull a mark far out, and the centre too.", "The U lowers the filled states of the shell that it acts on and raises the empty ones, so these figures depend on its size.", "In reality the 5f states of Pu are much changed by spin–orbit coupling and by correlation, which are left out, so their figures are only a rough guide.", "The shares of the highest filled and the lowest empty state are means over any states that are degenerate with them. Those within 0.3 eV can differ, since a flatter band nearby can outweigh that state.", "The rest of the states lies in shells that aren't named, such as most elements' outer s, or in no orbital, as between the atoms. Most metals' empty p shells aren't projected on, so their neighbours' counts and shares take in part of that weight.", "The d shells of Sc and Pu are wide enough to take in part of the neighbours' states, so their weight in the filled states can be too high.", "These states are calculated without spin–orbit coupling, which would split Rb 4p.", "The remaining notes are on the crystal's structure and ground state.", "With spin–orbit coupling a gap in r²SCAN+U is usually too narrow, so it needn't be nearer the real one than the gap without.", "r²SCAN+U can choose the wrong magnetic order, or give one to a crystal that really has none.", "With a U, an order of the f orbitals can distort a crystal far more than it really does."], "caution": "The crystal's structure or ground state is in some doubt; see the notes after the results.", "values": {"filled_shells": {"Rb 4p": {"electrons_per_atom": 6.0, "centre_eV": -9.9, "lower_mark_eV": -10.0, "upper_mark_eV": -9.8}, "Sc 3d": {"electrons_per_atom": 1.1, "centre_eV": -3.39, "lower_mark_eV": -4.5, "upper_mark_eV": -1.3}, "Pu 6d": {"electrons_per_atom": 1.6, "centre_eV": -3.68, "lower_mark_eV": -4.5, "upper_mark_eV": -2.5}, "Pu 5f": {"electrons_per_atom": 4.7, "centre_eV": -2.03, "lower_mark_eV": -3.5, "upper_mark_eV": -0.4}, "O 2p": {"electrons_per_atom": 4.5, "centre_eV": -2.62, "lower_mark_eV": -4.2, "upper_mark_eV": -0.8}}, "shares_within_0.3_eV_of_the_valence_band_top_percent": {"Pu 5f": 65, "O 2p": 31, "Pu 6d": 1, "the rest": 3}, "shares_within_0.3_eV_of_the_conduction_band_bottom_percent": {"Pu 5f": 77, "O 2p": 17, "Sc 3d": 1, "Pu 6d": 1, "the rest": 4}, "shares_of_the_highest_filled_state_percent": {"Pu 5f": 60, "O 2p": 35, "Pu 6d": 1, "the rest": 3}, "shares_of_the_lowest_empty_state_percent": {"Pu 5f": 76, "O 2p": 15, "Pu 6d": 2, "Sc 3d": 1, "the rest": 6}}, "structure": {"cell": {"a": 12.807, "b": 7.928, "c": 7.425, "beta": 121.74}, "sites": [["Rb", "4i", 0.3796, 0, 0.6653], ["Sc", "2a", 0, 0, 0], ["Pu", "2c", 0, 0, 0.5], ["Pu", "4e", 0.25, 0.25, 0], ["O", "4i", 0.0683, 0, 0.3302], ["O", "4i", 0.3156, 0, 0.0443], ["O", "8j", 0.124, 0.1906, 0.0572], ["O", "8j", 0.138, 0.2067, 0.6989]], "relaxed_in": "r²SCAN+U (U = 1 eV on Pu)", "starting_structure": "a calculated one from the Alexandria database"}, "ground_state": {"method": "r²SCAN+U", "program": "dft", "energy_above_hull_meV_per_atom": 101, "magnetic_order": "antiferromagnetic"}, "notes_on_the_results": {"notes": ["The highest energy at which Rb 4p holds most of the states is −9.79 eV, and the next band begins 4.85 eV above that.", "The remaining notes are on the crystal's structure and ground state.", "The crystal's relaxation began in space group R-3m with 18 atoms in the primitive cell, and didn't keep that symmetry.", "The ground state's moments on plutonium are the spins alone, without the orbital moments that spin–orbit coupling brings. The real moments on plutonium, and their order, may be quite different, or they may vanish.", "The electrons with a U may settle in several states, and this is the lowest that a search found in this cell.", "The ground state's band edges weren't searched for again with spin–orbit coupling, so its gap with that may be too wide."]}, "run_times": {"this_property": ["r²SCAN+U single point with density of states (36 atoms, 4×4×4 k-mesh, 9×9×9 k-mesh for the density of states, spin-polarised): 6.4 min on 16 vCPUs (Intel Xeon)."]}}